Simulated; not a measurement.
{"formula": "Ag2MgSbSe4", "space_group": "I-4", "property": "magnetic ground state among collinear orders", "method": {"name": "r²SCAN+rVV10", "program": "dft", "known_error": "On metals with no moment on V to Ni or in an f shell in our tests, it told rightly whether a magnet has a net moment or is an antiferromagnet in 4 of 7, gave moments to 7 of 18 that have no magnetic order, and made weak magnets' moments several times too large. Its competing phases and elements may have used any of our builds. Put on one zero, their energies agreed within 0.13 meV per atom in nine of ten, but about one magnetic run in fifty ended in another state."}, "notes": ["The moments are spins alone, and a site's is that within a sphere whose radius is about 0.4 of its atom's shortest bond.", "The values with spin–orbit coupling rest on a further run, with no atom moved and the spins started along c. All the others leave it out.", "The polarisation is averaged over about 0.1 eV.", "This is the lowest state found from two collinear starts."], "caution": "Some of these results are doubtful; see the notes after them.", "structure": {"cell": {"a": 6.13, "c": 11.778}, "sites": [["Ag", "2a", 0, 0, 0], ["Ag", "2c", 0, 0.5, 0.25], ["Mg", "2b", 0, 0, 0.5], ["Sb", "2d", 0, 0.5, 0.75], ["Se", "8g", 0.244, 0.2475, 0.3778]], "relaxed_in": "r²SCAN+rVV10", "starting_structure": "a calculated one from the Alexandria database"}, "values": {"magnetic_order": "ferromagnetic", "kind_of_order_is_decided_in_this_method": false, "net_moment_μB_per_formula_unit": 0.56, "magnetisation_T": 0.029, "site_moments_μB": {"Sb": 0.05, "Se": 0.08}, "spin_polarisation_at_fermi_level_percent": 20, "with_spin_orbit": {"net_spin_moment_μB_per_formula_unit": 0.68}, "without_it_on_the_same_k_points": {"net_spin_moment_μB_per_formula_unit": 0.69}}, "ground_state": {"method": "r²SCAN+rVV10", "program": "dft", "energy_above_hull_meV_per_atom": 123}, "notes_on_the_results": {"notes": ["The magnetic order is undecided, since no order with opposed spins was tried. The values are for parallel spins. DFT often gives a metal weak moments that the real one lacks, so this one's may not be real.", "It isn't a half-metal: the majority spin has a gap of 1.00 eV, but the Fermi level lies 0.14 eV below it."]}}